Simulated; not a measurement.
{"formula": "CaZrO3", "space_group": "Pnma", "property": "relaxed structure and ground state", "method": {"name": "r²SCAN", "program": "VASP 6.6.1", "in_general": "The crystal is relaxed with density functional theory in VASP, a plane-wave PAW code, using r²SCAN, a meta-GGA functional, with spin. DFT starts from a learned potential's guess (PET-MAD or PET-OMat) where that lies near the starting structure, and from the starting structure too where the guess goes far. A few collinear magnetic orders are tried wherever a moment survives, and the relaxation keeps the starting symmetry unless such an order lowers it. All this is at 0 K, for perfectly ordered crystals, without zero-point energy, spin–orbit coupling, a Hubbard U or long-range dispersion forces. VASP gives the energies, forces and stresses, and our own optimiser moves the atoms and the cell, with the stress corrected for the finite cutoff."}, "values": {"volume_Å3_per_atom": 12.89, "density_g_per_cm3": 4.62, "formation_energy_eV_per_atom": -3.605, "cohesive_energy_eV_per_atom": 6.84, "band_gap_eV": 4.58, "least_direct_gap_eV": 4.58, "magnetic_order": "none"}, "structure": {"cell": {"a": 5.769, "b": 8.011, "c": 5.577}, "sites": [["Ca", "4c", 0.0516, 0.25, 0.4864], ["Zr", "4a", 0, 0, 0], ["O", "4c", 0.4582, 0.25, 0.6081], ["O", "8d", 0.2, 0.5574, 0.6973]], "relaxed_in": "r²SCAN", "starting_structure": "a measured one from the Crystallography Open Database", "before_relaxation": {"space_group": "Pnma", "cell": {"a": 5.759, "b": 8.007, "c": 5.583}, "sites": [["Ca", "4c", 0.0495, 0.25, 0.4878], ["Zr", "4a", 0, 0, 0], ["O", "4c", 0.4599, 0.25, 0.6044], ["O", "8d", 0.2, 0.5554, 0.6976]]}}, "measured": ["Measured at an unlisted temperature: a = 5.759 Å, b = 8.007 Å and c = 5.583 Å (Levin et al., Journal of Solid State Chemistry 175, 170, 2003; COD 1532747). The relaxed volume is 0.1% larger. In the measured cell, the relaxed fractional coordinates put every atom within 0.03 Å of its measured place."], "notes_on_the_results": {"notes": ["Relaxed CaZrO₃: space group Pnma, 20 atoms in the primitive cell, 12.89 Å³ per atom, 4.62 g/cm³", "Neighbours: Ca has 8 O at 2.33 to 2.86 Å [1 more O at 3.36 Å]. Zr has 6 O (4 at 2.10 and 2 at 2.11 Å) [ZrO₆ octahedron]. O1 has 2 Zr at 2.11 Å (144° apart) and 2 Ca at 2.33 and 2.44 Å. O2 has 2 Zr at 2.10 Å (146° apart) and 3 Ca (1 at 2.35, 1 at 2.65 and 1 at 2.86 Å). The shortest Ca–Zr distance is 3.27 Å and Ca–Ca 3.91 Å.", "Formation energy: −3.605 eV per atom, from fcc Ca (space group Fm-3m), ω-Zr (space group P6/mmm, lower in r²SCAN than its usual form) and O₂ molecules.", "Magnetism: no moments survive from a start with parallel spins.", "Band gap (r²SCAN): 4.58 eV, direct, at Γ."]}, "run_times": {"this_calculation": ["VASP, r²SCAN single point, 2 runs (20 atoms): 4.8 min (24 k-points, spin-polarised, light settings) and 6.5 min (90 k-points) on 4 vCPUs.", "The learned potential PET-OMat, finite-difference Hessian to precondition DFT's relaxation (20 atoms): 10 s on 4 vCPUs (AMD EPYC).", "VASP, r²SCAN relaxation (20 atoms, 24 k-points, 2 steps): 1.9 min on 16 vCPUs (AMD EPYC).", "VASP, r²SCAN single point with band energies (20 atoms, 36 k-points, bands at 87 k-points): 5.3 min on 16 vCPUs (Intel Xeon).", "Together these used 2.7 vCPU-hours."]}}